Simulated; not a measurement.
{"formula": "Sr3Mg3Ga8", "space_group": "Immm", "property": "orbital make-up of the electronic states", "method": {"name": "r²SCAN, with Löwdin's projections of the states", "program": "our DFT code", "known_error": "In our tests on 61 crystals, our DFT code and VASP agreed within 0.05 eV on a centre and 1 point on a share nine times in ten, but another choice of orbitals often changes a share by 10 to 60% of itself, and typically moves a centre by 0.1 eV, or by 0.3 for an early metal's d and 0.7 for a metal's p."}, "notes": ["Our DFT code projects the states on free atoms' orbitals, made orthogonal by Löwdin's method, and our own script averages over energy, so counts and shares are approximate.", "A shell's centre is the mean energy of the middle 80% of its filled states, over all its element's atoms, and its marks are the means around their 10% and 90% points. Its count includes its share of the bonds, so a formally empty shell has one too.", "Energies are from the Fermi level, and states are counted down to −17 eV. A shell may have gaps between its marks, so its centre is a mean and needn't be a level. Weight in a distant band can pull a mark far out, and the centre too.", "Densities of states are of both spins, and are converged to about 5%, except beside narrow peaks and in dips. Those at the Fermi level are averaged over about 0.1 eV, so beside a steep edge they take in its tail.", "The rest of the states lies in shells that aren't named, such as most elements' outer s, or in no orbital, as between the atoms. Most metals' empty p shells aren't projected on, so their neighbours' counts and shares take in part of that weight.", "The empty d shell of Sr is projected on for the shares, and not for the counts.", "The d shell of Sr is wide enough to take in part of the neighbours' states, so its weight at the Fermi level can be too high."], "structure": {"cell": {"a": 4.479, "b": 10.025, "c": 13.777}, "sites": [["Sr", "2a", 0, 0, 0], ["Sr", "4i", 0, 0, 0.2998], ["Mg", "2d", 0.5, 0, 0.5], ["Mg", "4h", 0, 0.2072, 0.5], ["Ga", "8l", 0, 0.273, 0.1484], ["Ga", "8l", 0, 0.3675, 0.3352]], "relaxed_in": "r²SCAN", "starting_structure": "a calculated one from the Alexandria database"}, "values": {"filled_shells": {"Ga 4s": {"electrons_per_atom": 1.2, "centre_eV": -6.38, "lower_mark_eV": -9.1, "upper_mark_eV": -2.4}, "Ga 4p": {"electrons_per_atom": 2.6, "centre_eV": -2.75, "lower_mark_eV": -7.0, "upper_mark_eV": -0.7}}, "states_at_the_fermi_level_per_eV_per_atom": 0.27, "mean_states_per_eV_per_atom_in_ranges_from_the_fermi_level": {"−1.5 to 0 eV": 0.4, "−0.3 to 0 eV": 0.27, "0 to 0.3 eV": 0.27, "0 to 1.5 eV": 0.34}, "shares_at_the_fermi_level_percent": {"Ga 4p": 57, "Sr 4d": 23, "Ga 4s": 9, "the rest": 12}, "states_at_the_fermi_level_per_eV_per_atom_of_its_element": {"Sr 4d": 0.29, "Ga 4s": 0.041, "Ga 4p": 0.27}}, "ground_state": {"method": "r²SCAN", "program": "our DFT code", "energy_above_hull_meV_per_atom": 32, "magnetic_order": "none"}, "notes_on_the_results": {"notes": ["Within 1.5 eV of the Fermi level the density of states, per eV and atom and averaged over about 0.1 eV, is highest (0.58) at the lower end of that range. Within 1.5 eV of the Fermi level it is lowest (0.27) at −0.20 eV."]}, "run_times": {"this_property": ["Our DFT code, r²SCAN single point with density of states, 2 runs (14 atoms, 9×9×9 k-mesh, 16×16×16 k-mesh for the density of states): 82 s to 3.6 min each on 16 vCPUs.", "Of these, the runs added for the analysis of the shells (methods run: r²SCAN) used 22 vCPU-minutes.", "Of these, the runs added for the analysis of the Fermi level (methods run: r²SCAN) used 57 vCPU-minutes.", "A calculation may also rest on runs that weren't added for it."]}}